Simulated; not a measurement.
{"formula": "K2Sn2O3", "space_group": "I2_13", "property": "Bader charges", "method": {"name": "r²SCAN, with Bader's analysis of the density", "program": "our DFT code", "known_error": "In our tests on over 100 crystals, our DFT code's and VASP's mean charges of an element differed by 0.01 e in the median, and by about 0.3 e at most, in perchlorates, where our DFT code's match a calculation with all the electrons."}, "notes": ["A Bader charge is not an oxidation state: in a salt it's usually smaller, and in an alloy it also counts how the atoms share the space.", "Our own script averages the atoms' charges, and gives any maximum of the density on a bond between two like atoms of a non-metal or metalloid to those atoms.", "The values leave out spin–orbit coupling.", "The remaining notes are on the crystal's structure and ground state.", "The gap in r²SCAN is typically 20 to 30% too narrow, by our tests."], "values": {"mean_charges_e": {"K": 0.82, "Sn": 1.25, "O": -1.38}, "mean_basin_volumes_Å3": {"K": 19.8, "Sn": 28.1, "O": 16.8}}, "structure": {"cell": {"a": 8.362}, "sites": [["K", "8a", 0.0093, 0.0093, 0.0093], ["Sn", "8a", 0.2449, 0.2449, 0.2449], ["O", "12b", 0.2668, 0, 0.25]], "relaxed_in": "r²SCAN", "starting_structure": "a calculated one from the Materials Project"}, "ground_state": {"method": "r²SCAN", "program": "our DFT code", "energy_above_hull_meV_per_atom": 0, "magnetic_order": "none"}, "run_times": {"this_property": ["Our DFT code, r²SCAN single point with Bader charges (14 atoms, 5×5×5 k-mesh): 12 s on 4 vCPUs (AMD EPYC)."]}}